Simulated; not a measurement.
{"formula": "La8RhIn3", "space_group": "P6_3mc", "property": "relaxed structure and formation energy", "method": {"name": "r²SCAN", "program": "dft", "known_error": "On alloys and other crystals with few anions or none in our tests, it missed measured formation enthalpies by 0.05 eV per atom and volumes by 1.5% on average. Its competing phases and elements may have used any of our builds. Put on one zero, their energies agreed within 0.13 meV per atom in nine of ten, but about one magnetic run in fifty ended in another state."}, "notes": ["A learned potential took the relaxation's first steps, and DFT finished it. No distortion of lower symmetry was looked for, except any that an order of spins or orbitals brings, so the crystal may be unstable against one.", "The hull is built from a list of measured and predicted phases of these elements, in the same method. Most of those were relaxed by a learned potential and then loosely by DFT, which in a few left the potential's cell as it was.", "In our tests the cohesive energies of 22 transition metals missed by 0.4 eV per atom on average, and a compound carries its elements' errors in proportion.", "The states at the Fermi level are averaged over about 0.1 eV.", "A label such as La1 counts that element's sites, in the structure's order.", "The formation energy is relative to double hcp La, fcc Rh and tetragonal In.", "Our list of phases has no other structure of this formula, so none was compared."], "values": {"formation_energy_eV_per_atom": -0.547, "energy_above_hull_meV_per_atom": 0, "cohesive_energy_eV_per_atom": 4.22, "band_gap_eV": 0.0, "states_at_fermi_level_per_eV_per_atom": 0.42, "unenhanced_sommerfeld_coefficient_mJ_per_K2_per_mol_of_atoms": 0.98, "density_g_per_cm3": 6.79, "volume_Å3_per_atom": 31.76, "magnetic_order": "none", "dimensions_of_bonding": 3, "is_polar": true, "nearest_neighbours_Å": {"La–Rh": 2.9, "La–In": 3.27, "La–La": 3.38}, "neighbours": {"La1": "8 La (2 at 3.59, 3 at 3.73 and 3 at 3.91 Å) and 6 In (3 at 3.60 and 3 at 3.66 Å)", "La2": "1 Rh at 2.90 Å, 3 In at 3.37 Å and 9 La (3 at 3.79, 3 at 3.92 and 3 at 3.93 Å)", "La3": "1 Rh at 3.05 Å, 4 In (2 at 3.27, 1 at 3.47 and 1 at 3.73 Å) and 7 La at 3.38 to 3.92 Å [distorted anticuboctahedron]", "La4": "1 Rh at 2.93 Å, 8 La (2 at 3.38 and 6 at 3.79 to 3.93 Å) and 4 In (2 at 3.48 and 2 at 3.98 Å)", "Rh": "7 La (1 at 2.90, 3 at 2.93 and 3 at 3.05 Å)", "In": "11 La at 3.27 to 3.98 Å"}, "lowest_mixture_of_other_formulas": [{"formula": "La5In3", "space_group": "I4/mcm", "share_of_atoms": 0.467, "formation_energy_eV_per_atom": -0.547, "structure_is_by_analogy": true}, {"formula": "La15Rh5In2", "space_group": "R3m", "share_of_atoms": 0.367, "formation_energy_eV_per_atom": -0.576, "structure_is_by_analogy": true}, {"formula": "La3In", "space_group": "P6_3/mmc", "share_of_atoms": 0.167, "formation_energy_eV_per_atom": -0.392, "structure_is_by_analogy": true}], "energy_above_that_mixture_meV_per_atom": -15}, "structure": {"cell": {"a": 11.068, "c": 7.184}, "sites": [["La", "2a", 0, 0, 0], ["La", "2b", "1/3", "2/3", 0.1244], ["La", "6c", 0.1755, 0.8245, 0.7769], ["La", "6c", 0.4659, 0.5341, 0.5164], ["Rh", "2b", "1/3", "2/3", 0.7201], ["In", "6c", 0.1646, 0.8354, 0.2585]], "relaxed_in": "r²SCAN", "before_relaxation": {"source": "a guess, made by putting other elements into another crystal's structure, and relaxing or resizing it with learned potentials", "space_group": "P6_3mc", "cell": {"a": 11.042, "c": 7.138}, "sites": [["La", "2a", 0, 0, 0], ["La", "2b", "1/3", "2/3", 0.1065], ["La", "6c", 0.1714, 0.8286, 0.7771], ["La", "6c", 0.4644, 0.5356, 0.5087], ["Rh", "2b", "1/3", "2/3", 0.734], ["In", "6c", 0.1672, 0.8328, 0.2561]]}}, "notes_on_the_results": {"notes": ["The La₃In in the mixture lies 6 meV per atom below a measured form, which is in space group Pm-3m (COD 1538828).", "No lower state came from starting with parallel spins."]}, "run_times": {"relaxation_and_ground_state": ["The learned potential PET-MAD, first guess at the structure, which DFT may not use (24 atoms): 13 s on 4 vCPUs (AMD EPYC).", "r²SCAN single point, 2 runs (24 atoms): 52 s (16 k-points, spin-polarised) and 90 s (80 k-points, light settings) on 4 vCPUs.", "r²SCAN single point, 3 runs (24 atoms): from 20 s (80 k-points, spin-polarised, light settings) to 25 s (175 k-points) on 16 vCPUs (AMD EPYC), summing to 66 s.", "r²SCAN relaxation (24 atoms, 96 k-points, 7 steps): 55 s on 16 vCPUs (AMD EPYC).", "r²SCAN single point with band energies (24 atoms, 96 k-points, bands at 47 k-points): 2.3 min on 16 vCPUs (Intel Xeon).", "Together these used 79 vCPU-minutes."]}}